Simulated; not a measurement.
{"formula": "C18H14O2", "space_group": "P-1", "property": "relaxed structure and formation energy", "method": {"name": "r²SCAN+rVV10", "program": "dft", "known_error": "On molecular and organic crystals with hydrogen in our tests, none with a Hubbard U, it put 14 formation energies 0.1 eV per atom below their measured enthalpies, and made volumes 5% too small, on average. Its competing phases and elements may have used any of our builds. Put on one zero, their energies agreed within 0.13 meV per atom in nine of ten, but about one magnetic run in fifty ended in another state."}, "notes": ["The hull is built from a list of measured and predicted phases of these elements, in the same method. Most of those were relaxed by a learned potential and then loosely by DFT, which in a few left the potential's cell as it was.", "The formation energy leaves out zero-point energy, which matters with so much hydrogen.", "The cohesive energy is relative to free atoms, and not to free molecules.", "An organic compound can lie far above the hull and still keep, since its bonds change only over high barriers.", "The groups are judged by their atoms' distances, and leave out bonds to metals.", "A label such as C1 counts that element's sites, in the structure's order.", "The formation energy is relative to graphite, H₂ molecules and O₂ molecules.", "Our list of phases has no other structure of this formula, so none was compared.", "In a crystal of molecules, the gap in r²SCAN+rVV10 was typically 35 to 45% narrower than by G₀W₀ in our tests."], "values": {"formation_energy_eV_per_atom": -0.119, "energy_above_hull_meV_per_atom": 164, "cohesive_energy_eV_per_atom": 5.33, "band_gap_eV": 2.16, "gap_is_direct": false, "least_direct_gap_eV": 2.22, "density_g_per_cm3": 1.43, "volume_Å3_per_atom": 8.94, "magnetic_order": "none", "covalent_groups_of_non_metals_per_formula_unit": {"C18H14O2": 1}, "dimensions_of_bonding": 0, "is_polar": false, "nearest_neighbours_Å": {"H–O": 1.0, "C–H": 1.08, "C–O": 1.25, "C–C": 1.37}, "neighbours": {"C1, C2, C3, C4, C9, C10, C13, C14, C15 and C16": "1 H at 1.08 to 1.09 Å and 2 C at 1.37 to 1.42 Å (C–C–C 119 to 122°)", "C5, C7, C8, C12 and C17": "3 C at 1.38 to 1.50 Å", "C6": "3 H (2 at 1.09 and 1 at 1.10 Å) and 1 C at 1.50 Å", "C11 and C18": "1 O at 1.25 to 1.34 Å and 2 C at 1.40 to 1.48 Å", "H1, H2, H3, H4, H5, H6, H7, H8, H9, H10, H11, H12 and H13": "1 C at 1.08 to 1.10 Å", "H14": "1 O at 1.00 Å, facing 1 O at 1.66 Å (O–H···O 147°)", "O1": "1 H at 1.00 Å and 1 C at 1.34 Å", "O2": "1 C at 1.25 Å"}, "lowest_mixture_of_other_formulas": [{"formula": "C", "share_of_atoms": 0.456}, {"formula": "CH4", "space_group": "I-43m", "share_of_atoms": 0.368, "formation_energy_eV_per_atom": -0.258, "structure_is_from": "the Materials Project"}, {"formula": "H2O", "space_group": "R-3", "share_of_atoms": 0.176, "formation_energy_eV_per_atom": -1.067, "structure_is_from": "the Materials Project"}], "energy_above_that_mixture_meV_per_atom": 164}, "structure": {"cell": {"a": 7.596, "b": 8.447, "c": 11.092, "alpha": 79.96, "beta": 71.53, "gamma": 64.39}, "sites": [["C", "2i", 0.0092, 0.214, 0.4256], ["C", "2i", 0.0559, 0.6374, 0.6538], ["C", "2i", 0.0477, 0.4702, 0.3123], ["C", "2i", 0.1712, 0.1763, 0.4734], ["C", "2i", 0.2149, 0.4353, 0.3574], ["C", "2i", 0.2256, 0.2653, 0.9466], ["C", "2i", 0.2468, 0.0866, 0.9257], ["C", "2i", 0.2569, 0.9564, 0.0269], ["C", "2i", 0.2577, 0.045, 0.8079], ["C", "2i", 0.2615, 0.9838, 0.148], ["C", "2i", 0.2716, 0.289, 0.4436], ["C", "2i", 0.2717, 0.7884, 0.0051], ["C", "2i", 0.2713, 0.88, 0.7869], ["C", "2i", 0.2835, 0.8526, 0.2412], ["C", "2i", 0.2771, 0.7539, 0.8835], ["C", "2i", 0.2832, 0.6589, 0.1051], ["C", "2i", 0.29, 0.689, 0.2215], ["C", "2i", 0.3226, 0.5504, 0.3244], ["H", "2i", -0.0028, 0.5875, 0.2527], ["H", "2i", 0.071, 0.8717, 0.5482], ["H", "2i", 0.0787, 0.3363, 0.0128], ["H", "2i", 0.1891, 0.6043, 0.6854], ["H", "2i", 0.2217, 0.0627, 0.5364], ["H", "2i", 0.2385, 0.3422, 0.8568], ["H", "2i", 0.2526, 0.1091, 0.1666], ["H", "2i", 0.259, 0.1409, 0.7289], ["H", "2i", 0.2792, 0.8525, 0.6931], ["H", "2i", 0.2979, 0.8719, 0.3311], ["H", "2i", 0.2884, 0.626, 0.8683], ["H", "2i", 0.2954, 0.5319, 0.0869], ["H", "2i", 0.343, 0.2575, 0.9872], ["H", "2i", 0.4551, 0.3581, 0.4769], ["O", "2i", 0.417, 0.2555, 0.4993], ["O", "2i", 0.445, 0.5353, 0.3828]], "relaxed_in": "r²SCAN+rVV10", "before_relaxation": {"source": "a measured one from the Crystallography Open Database", "space_group": "P-1", "cell": {"a": 7.749, "b": 8.638, "c": 11.316, "alpha": 78.95, "beta": 72.38, "gamma": 65.25}, "sites": [["C", "2i", 0.0166, 0.2186, 0.4218], ["C", "2i", 0.0481, 0.6347, 0.6549], ["C", "2i", 0.0532, 0.4716, 0.3135], ["C", "2i", 0.1741, 0.1814, 0.4686], ["C", "2i", 0.2165, 0.4369, 0.358], ["C", "2i", 0.2239, 0.2603, 0.951], ["C", "2i", 0.2457, 0.0851, 0.9306], ["C", "2i", 0.257, 0.9547, 0.0306], ["C", "2i", 0.2576, 0.046, 0.816], ["C", "2i", 0.259, 0.9792, 0.1504], ["C", "2i", 0.2729, 0.291, 0.4405], ["C", "2i", 0.274, 0.7912, 0.0089], ["C", "2i", 0.2746, 0.885, 0.7951], ["C", "2i", 0.2797, 0.8504, 0.2422], ["C", "2i", 0.2811, 0.7602, 0.8893], ["C", "2i", 0.2866, 0.6622, 0.1081], ["C", "2i", 0.2903, 0.6894, 0.2225], ["C", "2i", 0.3228, 0.5518, 0.3254], ["H", "2i", 0.0118, 0.5693, 0.261], ["H", "2i", 0.0483, 0.8559, 0.5582], ["H", "2i", 0.0977, 0.316, 0.0054], ["H", "2i", 0.1576, 0.6085, 0.6844], ["H", "2i", 0.2153, 0.0819, 0.5195], ["H", "2i", 0.235, 0.3267, 0.8727], ["H", "2i", 0.2459, 0.0856, 0.1667], ["H", "2i", 0.2542, 0.1291, 0.75], ["H", "2i", 0.2816, 0.8633, 0.7161], ["H", "2i", 0.2869, 0.8684, 0.3187], ["H", "2i", 0.2903, 0.6542, 0.8748], ["H", "2i", 0.2924, 0.5568, 0.0953], ["H", "2i", 0.325, 0.25, 0.9879], ["H", "2i", 0.4586, 0.3307, 0.4789], ["O", "2i", 0.4189, 0.2528, 0.4958], ["O", "2i", 0.4416, 0.5372, 0.3827]]}}, "measured": ["Measured at an unlisted temperature: a = 7.749 Å, b = 8.638 Å, c = 11.316 Å, α = 78.95°, β = 72.38° and γ = 65.25° (Fan et al., Organic letters, 2017; COD 1547733). The relaxed volume is 7.0% smaller. In the measured cell, the relaxed fractional coordinates put every atom but H within 0.13 Å of its measured place, and every H within 0.31 Å. A measured place of H is often rough, above all where it was found with X-rays, which hardly see H and put it too near the atom that it is bonded to."], "notes_on_the_results": {"notes": ["DFT reaches this structure both by itself and after a learned potential has taken the relaxation's first steps. No distortion of lower symmetry was looked for, except any that an order of spins or orbitals brings, so the crystal may be unstable against one.", "Its volume ends 7% smaller than in the measured structure from which it began. The calculation leaves out thermal and zero-point expansion.", "The strongest bonds, judged by their lengths, form separate C₁₈H₁₄O₂ groups, and the shortest contact between those is H–H at 2.21 Å. Between atoms other than H it is O–O at 2.87 Å.", "No moments survive from a start with parallel spins.", "The band gap is indirect, from the zone-boundary point k = (0.5, 0, 0.5) to Γ. The least direct gap lies at a point near k = (0.4, 0.07, 0.24). Here k is in the reciprocal axes of the conventional cell."]}, "run_times": {"relaxation_and_ground_state": ["The learned potential PET-MAD, first guess at the structure, which DFT may not use (68 atoms): 35 s on 4 vCPUs (AMD EPYC).", "r²SCAN+rVV10 single point, 2 runs (68 atoms, 18 k-points, spin-polarised): 19 to 20 s each on 16 vCPUs (Intel Xeon).", "r²SCAN+rVV10 relaxation, 4 runs (68 atoms): from 26 s (12 k-points, 13 steps) to 49 s (18 k-points, 13 steps) on 16 vCPUs (Intel Xeon), summing to 2.4 min.", "r²SCAN+rVV10 single point with band energies, 3 runs (68 atoms, 18 k-points): from 18 s (bands at 30 k-points) to 36 s (bands at 93 k-points) on 16 vCPUs (Intel Xeon), summing to 77 s.", "Together these used 72 vCPU-minutes."]}}